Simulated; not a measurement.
{"formula": "Hg2ZnS3", "space_group": "Cmc2_1", "property": "point defect", "of": {"defect": "interstitial Hg"}, "method": {"name": "r²SCAN supercell at one k-point, searched from several starting structures in PBEsol, corrected for its size, and set against HSE06's band edges", "program": "VASP 6.6.1, with our DFT code for the band edges and the permittivity, and pydefect 0.10.1 for the correction", "known_error": "This sort of defect wasn't checked systematically, but donors' levels deeper than 0.1 eV were 0.4 eV from measured ones on average, and anion vacancies' 0.6 eV; formation energies were 0.5 eV off for Schottky and Frenkel pairs, nearly all in halides, and a like calculation of neutral oxygen vacancies was 0.8 eV off."}, "notes": ["Charges from +2 to 0 were calculated, in a supercell of 48 atoms whose images lie 9.7 Å apart. There, at one mean-value k-point, away from Γ, VASP relaxed 14 defect structures with PBEsol, and then, with r²SCAN, the best at each charge that the defect held. A relaxation stops, often at its first step in the second functional, once it is predicted to gain under 4 meV more in the first or 8 meV in the second, and that gain is counted. One that runs out of steps may have up to 50 meV left. The size correction (after Kumagai and Oba) uses a static permittivity of 15.1 to 16.4 by axis.", "Only its likeliest places were calculated, so a lower one may have been missed. Only the nearest neighbours are listed, so longer bonds may be left out."], "caution": "The crystal's structure or ground state is in some doubt; see the notes after the results.", "structure": {"cell": {"a": 12.163, "b": 7.035, "c": 6.626}, "sites": [["Hg", "8b", 0.1621, 0.1712, 0], ["Zn", "4a", 0, 0.3397, 0.4985], ["S", "4a", 0, 0.3579, 0.8524], ["S", "8b", 0.1558, 0.1774, 0.3876]], "relaxed_in": "r²SCAN", "starting_structure": "a calculated one from the Alexandria database"}, "values": {"host_band_gap_eV": 1.26, "stable_charges": [2, 1, 0], "further_charges_may_be_stable": true, "transition_levels": [{"charges": "+2/+1", "above_valence_band_eV": 1.23, "below_conduction_band_eV": 0.02, "kind": "shallow donor"}, {"charges": "+1/0", "above_valence_band_eV": 1.25, "below_conduction_band_eV": 0.01, "kind": "shallow donor"}], "formation_energy_with_fermi_level_at_valence_band_top_eV": {"+2": -0.55, "+1": 0.69, "0": 1.94}, "formation_energy_with_fermi_level_in_mid_gap_eV": 0.71, "growth_for_these_energies": {"favours_the_defect": "most", "chemical_potentials_from_elements_at_0_K_eV": {"Hg": 0.0}, "in_equilibrium_with": ["the phases into which the crystal would decompose, in its place", "elemental Hg"]}, "opposite_growth": {"chemical_potentials_from_elements_at_0_K_eV": {"Hg": -0.48}, "in_equilibrium_with": ["the phases into which the crystal would decompose, in its place", "elemental S", "solid HgS from the Materials Project"], "adds_to_formation_energy_eV": 0.48}}, "ground_state": {"method": "r²SCAN", "program": "our DFT code", "energy_above_hull_meV_per_atom": 27, "magnetic_order": "none"}, "notes_on_the_results": {"notes": ["Aligned by the mean electrostatic potential, HSE06's valence-band top lies 0.38 eV below r²SCAN's, and its conduction-band bottom 0.24 eV above r²SCAN's, whose gap is 0.64 eV with the supercell's settings. These values leave out spin–orbit coupling, which narrows the ground state's gap by 0.02 eV. Unless it is said below, a deep level stays put while those edges move, so its depth changes by that edge's shift.", "The level (+2/+1) is shallow: no deeper state of its electron was found by a search that began in PBEsol, and a hydrogen-like model with a calculated band mass of 0.11 free-electron masses binds it by roughly 0.024 eV. The level (+1/0) is shallow: no deeper state of its electron was found by a search that began in PBEsol, and a hydrogen-like model with a calculated band mass of 0.11 free-electron masses binds it by under 0.01 eV.", "At a charge of +2, it has 2 S at 2.34 Å, and one Hg atom has moved 1.3 Å away from it.", "At a charge of 0 it or the atoms near it can rearrange, but the best such structure that was found misses being stable by 0.35 eV where it comes nearest: it has 6 S at 2.82 to 3.33 Å, 2 Zn at 2.83 to 3.19 Å and 4 Hg at 2.84 to 3.13 Å.", "These energies put the crystal 27 meV per atom above its competing phases of other formulas, which is within the functional's error, so it is taken as level with them, which narrows the chemical potentials' range or fixes them.", "No run was made at a negative charge, since the search stops where PBEsol shows no level of the defect's own for more electrons, so such a state isn't ruled out. At charges of +2 and 0, six of the structures began with this Hg exchanged with a nearby Zn. None of those structures led to a form of this defect that holds its charge and is clearly lower than the states that are given. Once this Hg has the site of one Zn, and that atom lies about 4.3 Å away or more, the two are taken as separate defects, and aren't counted here. Those may together cost less.", "With the Fermi level less than 0.27 eV above the valence-band top its energy is below zero, so it would form until it had pushed the Fermi level back.", "The remaining notes are on the crystal's structure and ground state.", "Without spin–orbit coupling, a narrow gap in r²SCAN of a compound of Sb, Te, Hg or Tl can be too wide as well as too narrow."]}, "run_times": {"this_property": ["Our DFT code, r²SCAN single point (12 atoms, 36 k-points): 11 s on 4 vCPUs (AMD EPYC).", "Our DFT code, HSE06 single point (12 atoms, 64 k-points): 1.7 min on 16 vCPUs (AMD EPYC).", "Our DFT code, r²SCAN single point with band energies (12 atoms, 64 k-points, bands at 4 k-points): 15 s on 4 vCPUs (AMD EPYC).", "Our DFT code, r²SCAN DFPT Γ-point phonons, permittivity and Born charges with their ground state (12 atoms, 126 k-points, further k-points of its own for the field's response): 1.8 min on 16 vCPUs (AMD EPYC).", "pydefect, finite-size charge corrections, 17 runs: 2 to 4 s each on 4 vCPUs (AMD EPYC), summing to 40 s.", "Its runs, timed or not, include those on the perfect crystal, and any on an element, but not those behind its hull of competing phases."]}}